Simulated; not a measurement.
{"formula": "CrAu4", "space_group": "I4/m", "property": "core-level shift in X-ray photoemission", "of": {"line": "Cr 2p", "reference": "chromium, in space group 229"}, "method": {"name": "r²SCAN without spin–orbit coupling, with a core electron lifted to the Fermi level on one atom in a supercell of 40 atoms, and the valence electrons relaxed (ΔSCF). Our own script subtracts the reference crystal's result", "program": "VASP 6.6.1", "known_error": "Our only tests on magnets were ten lines of Fe, Co, Ni, NiO, Co₃Sn₂S₂, CuBi₂O₄ and VN (to which r²SCAN gives moments), of which divalent Cu's lay 1.5 eV below the measured one, and the others from 0.7 below to 0.4 above, while in ionic oxides without moments most lines were about 1 eV too high."}, "notes": ["A positive shift is a higher binding energy than the reference's. The initial-state part is from the level's depth in the ground state, and the screening part is positive where the hole is screened less well than in the reference. Satellites, vibrations and surfaces are left out.", "The level's depth is from the crystal's own cell, and the screening part from two runs of the supercell with the same settings, with the hole and without. There the hole's atom is a species of its own, and the others may have softer PAW files.", "The reference was calculated at its measured structure.", "The remaining notes are on the crystal's structure and ground state.", "r²SCAN can give a metal moments that are too large, or that the real one lacks, and can choose the wrong order."], "values": {"binding_energy_from_the_fermi_level_eV": 572.79, "binding_energy_shift_eV": -1.47, "initial_state_part_eV": -2.03, "screening_part_eV": 0.56, "counted_from": "the Fermi level", "reference_counted_from": "the Fermi level"}, "structure": {"cell": {"a": 6.443, "c": 4.108}, "sites": [["Cr", "2a", 0, 0, 0], ["Au", "8h", 0.203, 0.3969, 0]], "relaxed_in": "r²SCAN", "starting_structure": "a calculated one from the Materials Project"}, "ground_state": {"method": "r²SCAN", "program": "our DFT code", "energy_above_hull_meV_per_atom": 0, "magnetic_order": "antiferromagnetic"}, "notes_on_the_results": {"notes": ["The spins were started in the crystal's antiferromagnetic order. The reference, chromium, is calculated with no moments allowed, so any shift includes what the moments themselves do. The calculated moment on Cr, if it is real, would split the line into a multiplet. That is left out, since the level is averaged over both spins, so a spectrum's tallest peak may lie elsewhere. The hole changes its atom's valence moment from 3.8 to 4.3 μB. A real line then has satellites, and this is the energy of its best screened part."]}, "run_times": {"this_property": ["VASP, r²SCAN ground state with its core levels, 2 runs: 15 s (1 atom, 26×26×26 k-mesh) and 6.9 min (10 atoms, 504 k-points, spin-polarised) on 16 vCPUs (Intel Xeon).", "VASP, r²SCAN ΔSCF core-level binding energy from a ground state and a core-hole run, 2 runs: 8.5 min (32 atoms, 4×4×4 k-mesh) and 32 min (40 atoms, 32 k-points, spin-polarised) on 16 vCPUs (AMD EPYC).", "Together these used 13 vCPU-hours.", "Its runs, timed or not, include those on its reference."]}}